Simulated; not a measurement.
{"formula": "Mg4NiO4(OH)2", "space_group": "P-3m1", "property": "band gap", "method": {"name": "HSE06, without phonons or spin–orbit coupling", "program": "dft", "known_error": "In our tests on 44 magnetic insulators of 3d metals, HSE06 missed the measured gap, mostly an edge of absorption, by 0.7 eV on average, and was usually too wide."}, "notes": ["Excitations within a partly filled d shell can absorb light far below this gap.", "The remaining notes are on the crystal's structure and ground state.", "r²SCAN+U+rVV10 can choose the wrong magnetic order, or give one to a crystal that really has none."], "caution": "The crystal's structure or ground state is in some doubt; see the notes after the results.", "values": {"band_gap_eV": 5.13, "gap_type": "direct", "valence_top_at": "Γ", "conduction_bottom_at": "Γ", "least_direct_gap_eV": 5.13, "sizes_of_the_largest_moments_within_atomic_spheres_μB": {"Ni": 1.71, "O": 0.13}}, "structure": {"cell": {"a": 3.003, "c": 14.472}, "sites": [["Mg", "2d", "1/3", "2/3", 0.1642], ["Mg", "2d", "1/3", "2/3", 0.6684], ["Ni", "1a", 0, 0, 0], ["O", "2c", 0, 0, 0.2478], ["O", "2d", "1/3", "2/3", 0.405], ["O", "2d", "1/3", "2/3", 0.9171], ["H", "2d", "1/3", "2/3", 0.4712]], "relaxed_in": "r²SCAN+U+rVV10 (U = 2.4 eV on Ni)", "starting_structure": "a calculated one, made by putting other elements into a structure from the Materials Project or the Crystallography Open Database and relaxing it with the learned potential PET-OMat"}, "ground_state": {"method": "r²SCAN+U+rVV10", "program": "dft", "energy_above_hull_meV_per_atom": 24, "band_gap_eV": 3.96, "magnetic_order": "ferromagnetic", "kind_of_order_is_decided_in_this_method": false}, "notes_on_the_results": {"notes": ["Both edges belong to the majority spin.", "The valence bands are as high at A, to within 0.01 eV.", "The remaining notes are on the crystal's structure and ground state.", "The magnetic order is undecided, since the lowest states are too close to rank with confidence."]}, "run_times": {"this_property": ["HSE06 single point with band energies (13 atoms, 72 k-points, bands at 3 k-points, spin-polarised): 16 s on 16 vCPUs (AMD EPYC)."]}}